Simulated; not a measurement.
{"material": "YGe on α-Ga₂O₃(0001)", "family": "contacts to zinc oxide and gallium oxide", "design": {"semiconductor": "alpha-Ga2O3", "face": "(0001)", "contact": "YGe"}, "name": "YGe on α-Ga₂O₃(0001)", "semiconductor": "alpha-Ga2O3", "semiconductor_face": "(0001)", "contact": "YGe", "contact_structure": "CrB type", "contact_space_group": "Cmcm", "spin": "none, so any magnetic order is left out", "terminating_element": null, "segregated_element": null, "method": "Periodic cells of alternating semiconductor and contact, each with two interfaces and its own orientation of the contact, which takes the strain. The learned potential PET-MAD chose each cell's endings and arrangement. Our DFT code then relaxed all but the semiconductor's middle in r²SCAN (PAW, 480 eV). A barrier joins r²SCAN's Fermi level to the bulk's HSE06 band edges through the electrostatic potential in that middle, with spin–orbit coupling in the valence edge. It and the interface energy are means of the cell's two interfaces. The interface energy is against the bulk semiconductor and the strained contact, whose strain energy is the learned potential's, at the chemical potentials given, which are in the middle of any range that is left free, and against the pure element for any added atoms. That with no reservoir has each cell at the potentials that favour it least, of those that the two crystals allow. A relaxation has settled once its forces are under 0.12 eV/Å and the next step promises under 0.03 eV, or once they are under 0.35 eV/Å and two steps have gained under 0.03 eV.", "check_against_measurements": {"summary": "This method failed its comparison with measurements on such contacts. Against published electron barriers of 28 contacts on ZnO and β-Ga₂O₃, it was 0.57 eV off (root mean square), and 0.28 eV too low on average. The difference between two contacts was 0.75 eV off, which is worse than the 0.25 eV of predicting none, as it makes barriers vary with the metal far more than measured ones do. Compounds and interface energies are unchecked. That comparison came before the search was made to favour stoichiometric faces, and a rerun of most of its cases was still worse than predicting none. The calculated gaps of ZnO and β-Ga₂O₃ are only 2.50 and 4.19 eV, against a measured 3.35 (as quoted in Allen's thesis, University of Canterbury, 2008) and 4.88 (as quoted by Mock et al., Physical Review B 96, 245205, 2017), so hole barriers are probably too low. So these values are this method's, and aren't known to be a real contact's.", "properties": {}}, "notes": ["every interface is clean and at 0 K; the search lets the outer 3 to 4 Å of each crystal mix, which for a reactive metal can take up most or all of the contact, as that may be only 11 Å thick", "the search is short and can miss the lowest arrangement, and the barriers have no image lowering or band bending", "the k-mesh is shifted to leave out the zone's centre, so states at a band's very edge aren't sampled; a negative barrier means that the Fermi level lies in the band, and its size is rough", "VASP supplied the band edges' small steps from the k-mesh to the true extrema, and the spin–orbit shift", "in choosing the cells, any more or less O than a stoichiometric face has was priced at whichever end of the semiconductor's range of chemical potentials favours it least"], "caution": "Some of these results are doubtful; see the notes after them.", "electron_barrier_eV": 0.05, "hole_barrier_eV": 4.57, "hse06_band_gap_eV": 4.62, "interface_energy_J_per_m2": -4.27, "interface_energy_with_no_reservoir_J_per_m2": -1.56, "values_are": "means over the cells", "cells_without_a_result": 0, "barrier_standard_error_eV": 0.56, "barrier_standard_error_is": "from the difference between a cell's two interfaces", "chemical_potentials_against_the_elements_eV": {"Ga": -2.59, "O": -1.72, "Y": -1.0, "Ge": -1.0}, "cells": [{"contact_face": "(010)", "contact_strains_percent": [0.7, -5.5], "area_angstrom2": 64.5, "formula": "Ga61Ge16O99Y25", "electron_barrier_eV": 0.05, "hole_barrier_eV": 4.57, "interface_energy_J_per_m2": -4.27, "rough_electron_barriers_at_the_semiconductors_upper_and_lower_faces_from_the_field_in_its_middle_eV": [-0.5, 0.61], "k_mesh": [4, 4, 1], "largest_force_eV_per_angstrom": 0.061, "relaxation_settled": true, "thickest_mixed_layer_angstrom": 3.4, "contact_atoms": 41, "contact_atoms_over_3.6_angstrom_from_the_semiconductors": 18, "structure_from_the_learned_potential": {"lattice_angstrom": [[0.0, 8.633, 0.0], [-7.476, -4.317, 0.0], [0.379, -3.85, 40.493]], "species": ["Ge", "Ge", "Ge", "Ge", "Y", "Y", "Y", "Y", "O", "Ga", "O", "Ga", "O", "Y", "Y", "Y", "Y", "O", "O", "O", "O", "O", "O", "Ga", "Y", "Ga", "Ga", "Ga", "O", "Ga", "O", "O", "O", "O", "O", "O", "O", "O", "Ga", "Ga", "Ga", "Ga", "Ga", "Ga", "O", "O", "O", "O", "O", "O", "O", "O", "O", "Ga", "Ga", "Ga", "Ga", "Ga", "Ga", "O", "O", "O", "O", "O", "O", "O", "O", "O", "Ga", "Ga", "Ga", "Ga", "Ga", "Ga", "O", "O", "O", "O", "O", "O", "O", "O", "O", "Ga", "Ga", "Ga", "Ga", "Ga", "Ga", "O", "O", "O", "O", "O", "O", "O", "O", "O", "Ga", "Ga", "Ga", "Ga", "Ga", "Ga", "O", "O", "O", "O", "O", "O", "O", "O", "O", "Ga", "Ga", "Ga", "Ga", "Ga", "Ga", "O", "O", "O", "O", "O", "O", "O", "O", "O", "Ga", "Ga", "Ga", "Ga", "Ga", "Ga", "O", "O", "O", "O", "O", "O", "O", "O", "O", "Ga", "Ga", "Ga", "Ga", "Ga", "Ga", "O", "O", "O", "O", "O", "O", "O", "O", "O", "Ga", "Ga", "Ga", "Ga", "Ga", "Ga", "O", "O", "Y", "Y", "Y", "Y", "O", "O", "O", "O", "O", "O", "O", "Y", "Y", "Y", "Y", "Ge", "Ge", "Ge", "Ge", "Ge", "Ge", "Ge", "Ge", "Y", "Y", "Y", "Y", "Y", "Y", "Y", "Y", "Ge", "Ge", "Ge", "Ge"], "cartesian_positions_angstrom": [[-4.823, 3.859, -17.096], [-1.117, 6.0, -17.054], [-6.717, -1.609, -17.079], [-2.966, 0.614, -16.981], [-3.917, -2.091, -16.472], [-2.019, 3.319, -16.25], [-5.836, 1.205, -16.176], [-0.165, -0.119, -15.879], [-6.375, 2.831, -14.518], [-6.117, -2.203, -14.479], [-2.682, 3.06, -14.155], [-7.245, -0.094, -14.093], [-1.532, -0.41, -13.823], [-4.614, 3.899, -13.774], [-1.4, 1.72, -13.077], [-3.501, -1.019, -12.82], [-0.119, 6.933, -12.633], [-0.728, 4.89, -12.582], [-4.149, 5.43, -12.153], [-3.195, 0.921, -11.913], [-5.679, 3.186, -11.642], [-2.032, 6.975, -11.294], [-1.246, 2.66, -11.094], [-6.028, -3.325, -11.371], [-2.316, 4.703, -11.055], [-2.611, 1.516, -10.261], [-5.308, 2.907, -9.81], [-0.103, 2.875, -9.554], [-3.45, 3.051, -9.581], [-2.416, -1.383, -9.462], [-0.97, 4.45, -9.078], [-5.913, 4.538, -9.169], [-3.376, 5.722, -9.124], [-5.976, 1.408, -9.058], [-3.338, 0.17, -9.111], [-5.805, -1.445, -9.131], [-1.152, 1.432, -8.869], [-0.698, 7.192, -8.927], [-5.044, 0.042, -8.167], [-7.465, -4.28, -8.043], [-2.562, 4.344, -8.014], [-5.024, -2.824, -7.866], [-0.014, 5.796, -7.738], [-2.442, 1.387, -7.298], [-4.109, 4.33, -6.911], [-4.214, -1.304, -6.902], [-4.227, 1.369, -6.819], [-6.718, -2.937, -6.85], [-1.735, 5.628, -6.753], [-6.721, 3.014, -6.748], [-1.763, 3.029, -6.745], [-6.535, 0.038, -6.807], [-1.521, -0.062, -6.676], [0.051, 2.891, -5.904], [-2.553, -1.491, -5.891], [-5.005, 2.93, -5.92], [-5.007, 0.026, -5.32], [-7.49, -4.361, -5.247], [-2.452, 4.319, -5.241], [-3.269, -0.118, -4.547], [-0.764, 1.567, -4.543], [-3.466, 2.88, -4.548], [-5.737, 4.204, -4.52], [-3.274, 5.87, -4.537], [-5.945, -1.44, -4.543], [-0.724, 4.179, -4.51], [-5.745, 1.587, -4.527], [-1.007, 7.164, -4.485], [-2.492, 1.439, -3.657], [-4.984, -2.878, -3.657], [0.0, 5.755, -3.657], [0.0, 2.878, -3.064], [-2.492, -1.439, -3.064], [-4.984, 2.878, -3.064], [-6.72, 0.128, -2.24], [-1.736, 2.75, -2.24], [-6.498, -2.878, -2.24], [-1.736, 0.128, -2.24], [-4.228, -1.567, -2.24], [-1.513, 5.755, -2.24], [-4.228, 4.445, -2.24], [-6.72, 2.75, -2.24], [-4.005, 1.439, -2.24], [-4.984, 0.0, -1.417], [-7.476, -4.316, -1.417], [-2.492, 4.316, -1.417], [-2.492, 1.439, -0.823], [-4.984, 5.755, -0.823], [-7.476, 1.439, -0.823], [-0.757, 1.311, 0.0], [-5.741, -1.311, 0.0], [-0.979, 4.316, 0.0], [-3.249, 5.627, 0.0], [-0.757, 7.322, 0.0], [-3.471, 0.0, 0.0], [-5.741, 1.311, 0.0], [-3.249, 3.006, 0.0], [-5.963, 4.316, 0.0], [0.0, 2.878, 0.823], [-2.492, -1.439, 0.823], [-4.984, 2.878, 0.823], [-4.984, 0.0, 1.417], [-7.476, -4.316, 1.417], [-2.492, 4.316, 1.417], [-4.228, 1.567, 2.24], [-6.72, -0.128, 2.24], [-4.005, -1.439, 2.24], [-6.72, -2.75, 2.24], [-1.736, -0.128, 2.24], [-6.498, 2.878, 2.24], [-1.736, 5.884, 2.24], [-4.228, 4.188, 2.24], [-1.513, 2.878, 2.24], [-2.492, 1.439, 3.064], [-4.984, -2.878, 3.064], [0.0, 5.755, 3.064], [0.0, 2.878, 3.657], [-2.492, -1.439, 3.657], [-4.984, 2.878, 3.657], [-5.748, -1.573, 4.524], [-3.245, 0.125, 4.508], [-5.962, 1.444, 4.509], [-0.764, 7.07, 4.521], [-5.741, 4.44, 4.517], [-0.978, 1.446, 4.512], [-3.252, 2.752, 4.517], [-0.751, 4.445, 4.51], [-3.468, 5.758, 4.518], [-4.982, 0.003, 5.289], [-7.481, -4.311, 5.298], [-2.486, 4.317, 5.298], [-2.506, 1.452, 5.893], [-4.986, -2.902, 5.898], [0.009, 5.766, 5.881], [-6.718, 2.988, 6.79], [-1.72, 2.99, 6.781], [-4.221, 1.302, 6.772], [-4.031, 4.301, 6.78], [-6.723, -3.015, 6.777], [-4.23, -1.328, 6.754], [-1.532, 0.028, 6.772], [-1.728, 5.607, 6.766], [-6.516, 0.016, 6.767], [-4.978, 2.86, 7.658], [-2.496, -1.45, 7.507], [0.013, 2.88, 7.55], [-2.531, 4.296, 8.127], [-4.981, -0.037, 8.108], [-7.488, -4.293, 8.118], [-5.686, 1.51, 9.019], [-0.826, 4.187, 9.082], [-3.442, 2.901, 9.017], [-1.05, 7.223, 8.921], [-0.742, 1.54, 9.132], [-5.856, 4.116, 9.1], [-5.995, -1.439, 8.956], [-3.313, -0.152, 9.06], [-3.302, 5.828, 9.011], [-0.013, 5.791, 9.443], [-2.545, 1.439, 9.67], [-5.046, -2.931, 9.906], [-5.384, 2.869, 10.719], [-2.615, 7.074, 10.379], [-7.372, -1.471, 10.462], [-7.156, 1.955, 11.193], [-2.431, 1.317, 11.507], [-3.414, 2.562, 12.996], [-1.691, -0.428, 12.894], [0.222, 4.898, 12.926], [-5.413, -2.623, 12.958], [-1.683, 3.818, 13.734], [-3.54, -1.642, 13.772], [0.262, 0.541, 13.689], [-5.373, 1.619, 13.794], [-0.74, 6.518, 13.985], [-6.315, -1.069, 14.099], [-2.566, 1.043, 14.283], [-0.675, 2.175, 15.077], [-4.471, -0.018, 15.108], [-2.414, 5.52, 15.115], [-6.493, 3.148, 15.098], [-5.287, -2.873, 16.46], [-3.614, 2.892, 16.472], [0.204, 4.89, 16.577], [-1.616, -0.565, 16.577], [-6.294, -1.101, 18.109], [-2.592, 1.121, 18.088], [-0.703, 6.479, 18.283], [-4.446, 4.332, 18.31], [-1.641, 3.78, 18.64], [-5.373, 1.624, 18.627], [-3.51, -1.606, 18.636], [0.226, 0.552, 18.64], [-6.314, -1.075, 21.149], [-2.567, 1.083, 21.074], [-0.693, 6.46, 21.191], [-4.453, 4.339, 21.158], [-1.652, 3.787, 21.683], [-5.357, 1.628, 21.653], [-3.487, -1.614, 21.699], [0.218, 0.556, 21.689]]}, "structure_relaxed_in_r2scan": {"lattice_angstrom": [[0.0, 8.633, 0.0], [-7.476, -4.317, 0.0], [0.551, -3.849, 40.531]], "species": ["Ge", "Ge", "Ge", "Ge", "Y", "Y", "Y", "Y", "O", "Ga", "O", "Ga", "O", "Y", "Y", "Y", "Y", "O", "O", "O", "O", "O", "O", "Ga", "Y", "Ga", "Ga", "Ga", "O", "Ga", "O", "O", "O", "O", "O", "O", "O", "O", "Ga", "Ga", "Ga", "Ga", "Ga", "Ga", "O", "O", "O", "O", "O", "O", "O", "O", "O", "Ga", "Ga", "Ga", "Ga", "Ga", "Ga", "O", "O", "O", "O", "O", "O", "O", "O", "O", "Ga", "Ga", "Ga", "Ga", "Ga", "Ga", "O", "O", "O", "O", "O", "O", "O", "O", "O", "Ga", "Ga", "Ga", "Ga", "Ga", "Ga", "O", "O", "O", "O", "O", "O", "O", "O", "O", "Ga", "Ga", "Ga", "Ga", "Ga", "Ga", "O", "O", "O", "O", "O", "O", "O", "O", "O", "Ga", "Ga", "Ga", "Ga", "Ga", "Ga", "O", "O", "O", "O", "O", "O", "O", "O", "O", "Ga", "Ga", "Ga", "Ga", "Ga", "Ga", "O", "O", "O", "O", "O", "O", "O", "O", "O", "Ga", "Ga", "Ga", "Ga", "Ga", "Ga", "O", "O", "O", "O", "O", "O", "O", "O", "O", "Ga", "Ga", "Ga", "Ga", "Ga", "Ga", "O", "O", "Y", "Y", "Y", "Y", "O", "O", "O", "O", "O", "O", "O", "Y", "Y", "Y", "Y", "Ge", "Ge", "Ge", "Ge", "Ge", "Ge", "Ge", "Ge", "Y", "Y", "Y", "Y", "Y", "Y", "Y", "Y", "Ge", "Ge", "Ge", "Ge"], "cartesian_positions_angstrom": [[-5.022, 3.867, -17.09], [-1.305, 6.006, -17.094], [-6.912, -1.584, -17.057], [-3.169, 0.647, -16.971], [-4.095, -2.053, -16.47], [-2.23, 3.357, -16.249], [-6.03, 1.226, -16.167], [-0.39, -0.206, -15.791], [-6.58, 2.766, -14.444], [-6.235, -2.087, -14.456], [-2.883, 3.175, -14.182], [-7.506, -0.035, -14.002], [-1.724, -0.48, -13.83], [-4.831, 3.855, -13.579], [-1.741, 1.654, -13.179], [-3.641, -1.089, -12.723], [-0.191, 7.125, -12.418], [-0.82, 5.081, -12.552], [-4.216, 5.455, -12.156], [-3.329, 0.822, -11.804], [-5.603, 2.92, -11.628], [-2.121, 7.011, -11.189], [-1.531, 2.708, -11.313], [-6.414, -2.75, -11.856], [-2.391, 4.724, -11.035], [-2.575, 1.548, -10.258], [-5.293, 2.96, -9.815], [0.185, 2.864, -9.873], [-3.423, 3.031, -9.429], [-2.419, -1.371, -9.381], [-0.87, 4.377, -9.122], [-5.837, 4.511, -9.002], [-3.32, 5.71, -9.015], [-5.911, 1.454, -8.957], [-3.254, 0.227, -8.957], [-5.691, -1.435, -8.861], [-1.053, 1.469, -8.956], [-0.682, 7.199, -8.893], [-5.011, 0.078, -8.082], [-7.434, -4.241, -8.067], [-2.467, 4.274, -8.049], [-4.964, -2.841, -7.798], [0.02, 5.779, -7.769], [-2.415, 1.363, -7.407], [-3.998, 4.325, -6.788], [-4.17, -1.307, -6.739], [-4.173, 1.355, -6.729], [-6.702, -2.982, -6.721], [-1.681, 5.602, -6.733], [-6.71, 3.007, -6.69], [-1.737, 2.983, -6.733], [-6.507, 0.069, -6.698], [-1.499, -0.039, -6.653], [0.056, 2.902, -5.915], [-2.484, -1.499, -5.877], [-4.99, 2.91, -5.924], [-4.973, 0.004, -5.299], [-7.454, -4.33, -5.288], [-2.479, 4.314, -5.288], [-3.251, -0.128, -4.465], [-0.751, 1.566, -4.48], [-3.461, 2.885, -4.489], [-5.723, 4.192, -4.468], [-3.242, 5.87, -4.473], [-5.95, -1.432, -4.476], [-0.751, 4.177, -4.476], [-5.723, 1.57, -4.463], [-0.982, 7.188, -4.457], [-2.492, 1.439, -3.657], [-4.984, -2.878, -3.657], [0.0, 5.755, -3.657], [0.0, 2.878, -3.064], [-2.492, -1.439, -3.064], [-4.984, 2.878, -3.064], [-6.72, 0.128, -2.24], [-1.736, 2.75, -2.24], [-6.498, -2.878, -2.24], [-1.736, 0.128, -2.24], [-4.228, -1.567, -2.24], [-1.513, 5.755, -2.24], [-4.228, 4.445, -2.24], [-6.72, 2.75, -2.24], [-4.005, 1.439, -2.24], [-4.984, 0.0, -1.417], [-7.476, -4.316, -1.417], [-2.492, 4.316, -1.417], [-2.492, 1.439, -0.823], [-4.984, 5.755, -0.823], [-7.476, 1.439, -0.823], [-0.757, 1.311, 0.0], [-5.741, -1.311, 0.0], [-0.979, 4.316, 0.0], [-3.249, 5.627, 0.0], [-0.757, 7.322, 0.0], [-3.471, 0.0, 0.0], [-5.741, 1.311, 0.0], [-3.249, 3.006, 0.0], [-5.963, 4.316, 0.0], [0.0, 2.878, 0.823], [-2.492, -1.439, 0.823], [-4.984, 2.878, 0.823], [-4.984, 0.0, 1.417], [-7.476, -4.316, 1.417], [-2.492, 4.316, 1.417], [-4.228, 1.567, 2.24], [-6.72, -0.128, 2.24], [-4.005, -1.439, 2.24], [-6.72, -2.75, 2.24], [-1.736, -0.128, 2.24], [-6.498, 2.878, 2.24], [-1.736, 5.884, 2.24], [-4.228, 4.188, 2.24], [-1.513, 2.878, 2.24], [-2.492, 1.439, 3.064], [-4.984, -2.878, 3.064], [0.0, 5.755, 3.064], [0.0, 2.878, 3.657], [-2.492, -1.439, 3.657], [-4.984, 2.878, 3.657], [-5.744, -1.575, 4.494], [-3.25, 0.125, 4.482], [-5.966, 1.439, 4.478], [-0.761, 7.069, 4.494], [-5.744, 4.443, 4.492], [-0.98, 1.438, 4.489], [-3.248, 2.751, 4.489], [-0.758, 4.447, 4.479], [-3.473, 5.752, 4.492], [-4.986, 0.001, 5.291], [-7.48, -4.318, 5.308], [-2.489, 4.316, 5.298], [-2.509, 1.446, 5.895], [-4.99, -2.907, 5.906], [0.009, 5.763, 5.883], [-6.72, 2.994, 6.749], [-1.717, 2.994, 6.734], [-4.228, 1.296, 6.726], [-4.034, 4.288, 6.749], [-6.736, -3.019, 6.746], [-4.228, -1.328, 6.721], [-1.538, 0.015, 6.743], [-1.736, 5.612, 6.721], [-6.521, -0.009, 6.707], [-4.983, 2.846, 7.685], [-2.5, -1.457, 7.527], [0.002, 2.879, 7.556], [-2.528, 4.291, 8.113], [-4.987, -0.05, 8.094], [-7.5, -4.294, 8.122], [-5.703, 1.482, 8.937], [-0.816, 4.201, 9.021], [-3.43, 2.884, 8.96], [-1.042, 7.215, 8.905], [-0.764, 1.543, 9.099], [-5.863, 4.112, 9.071], [-6.0, -1.453, 8.919], [-3.313, -0.157, 9.031], [-3.302, 5.833, 8.952], [0.004, 5.793, 9.455], [-2.57, 1.44, 9.702], [-5.046, -2.948, 9.911], [-5.449, 2.968, 10.863], [-2.659, 7.057, 10.386], [-7.37, -1.47, 10.451], [-7.103, 1.968, 11.18], [-2.479, 1.322, 11.511], [-3.399, 2.622, 13.111], [-1.687, -0.384, 12.975], [0.248, 4.932, 13.005], [-5.349, -2.642, 13.066], [-1.634, 3.84, 13.755], [-3.516, -1.563, 13.784], [0.27, 0.592, 13.708], [-5.343, 1.64, 13.796], [-0.722, 6.558, 13.972], [-6.287, -1.036, 14.099], [-2.528, 1.082, 14.322], [-0.64, 2.221, 15.129], [-4.458, 0.02, 15.161], [-2.43, 5.53, 15.122], [-6.423, 3.215, 15.108], [-5.298, -2.785, 16.505], [-3.567, 2.876, 16.503], [0.208, 4.958, 16.616], [-1.578, -0.565, 16.624], [-6.29, -1.054, 18.171], [-2.575, 1.139, 18.135], [-0.691, 6.512, 18.371], [-4.436, 4.357, 18.309], [-1.623, 3.8, 18.669], [-5.356, 1.646, 18.679], [-3.506, -1.563, 18.686], [0.234, 0.596, 18.674], [-6.299, -1.034, 21.192], [-2.562, 1.124, 21.106], [-0.69, 6.492, 21.262], [-4.433, 4.378, 21.188], [-1.632, 3.822, 21.737], [-5.332, 1.67, 21.706], [-3.472, -1.564, 21.712], [0.238, 0.606, 21.686]]}}], "notes_on_the_results": {"notes": ["in cell 1 one or more of the contact's atoms have at least four O neighbours, as in their oxide, which the mixed layer's thickness can miss; the barrier is that of this reacted interface", "in cell 1 the two interfaces together hold much more O than the semiconductor's formula gives, as the search could add and remove atoms; a real contact with less O to draw on could have another barrier", "at electron barriers under 0.27 eV the Fermi level is inside r²SCAN's own conduction band, whose electrons may hold the barrier up", "in its cell the two crystals have mixed, so the interface isn't abrupt: the barrier there is that of the mixed layer found, and not of the contact's own crystal and face, and the interface energy includes the heat of that reaction, as far as this thin cell and short search let it go", "the search could add or remove atoms at the chemical potentials given, as if from a reservoir, and the interface energy includes what that gained; had the two crystals been their only source, with pure elements left over, the same cells would give −1.56 J/m², or less if those elements reacted in turn"]}, "run_times": ["structure search with the learned potential PET-MAD (201 atoms): 844 s on 16 vCPUs (AMD EPYC).", "r²SCAN relaxation in our DFT code (201 atoms): 411 s on 16 vCPUs (Intel Xeon).", "r²SCAN single point in our DFT code (201 atoms): 1,792 s on 16 vCPUs (Intel Xeon)."]}